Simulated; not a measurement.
{"molecule": "IrHCl2", "what": "How dichlorohydridoiridium ionises, takes up an electron and breaks into ions, in the gas", "formula": "HCl2Ir", "about": "Each species is calculated as one molecule in vacuum, in its lowest form found. Molecules are chosen to fill series, and some have never been made.", "series": ["The ions of MHCl2, in the gas", "The ions of IrCl2X, in the gas", "The ions of IrHₙCl2, in the gas", "The ions of IrH₃₋ₙClₙ, in the gas", "The ions of IrHClₙ, in the gas", "Ions by the loss of H from MHCl2, in the gas", "Ions by the loss of X from IrCl2X, in the gas", "Ions by the loss of H from IrH₃₋ₙClₙ, in the gas", "Ions by the loss of H from IrHClₙ, in the gas", "Ions by the loss of Cl from MHCl2, in the gas", "Ions by the loss of Cl from IrCl2X, in the gas", "Ions by the loss of Cl from IrHₙCl2, in the gas", "Ions by the loss of Cl from IrH₃₋ₙClₙ, in the gas", "Ions by the loss of Cl from IrHClₙ, in the gas"], "method": {"program": "PySCF 2.15.1, with density fitting. Our own code converges most of its orbitals, by direct minimisation, moves the atoms, and does some of its sums in a faster order.", "structures": "Relaxed in ωB97X-D3(BJ) and def2-TZVP (def2-SVP on C and H past 12 atoms), with core potentials beyond Kr, and with diffuse s and p functions for an anion. Differences of its forces gave the harmonic vibrations. Hirshfeld's charges and spins rest on spherical, spin-restricted Hartree–Fock atoms in their ground configurations, with fractional fillings.", "search": "A neutral's shapes, conformers and spins were searched with the learned potential OrbMol-v2, and then with DFT. Each ion was relaxed in its likely spins, first in def2-SVP, from the neutral's structure, from forms that the potential proposed and, with up to 8 atoms, from stretched and bent ones. It's the lowest form that any start reached, even if its bonds changed. Other isomers weren't searched for, and may lie lower.", "energies": "Differences of single points on those structures, with all electrons and scalar relativity (X2C), in x2c-TZVPPall with diffuse s, p and d functions (on H, x2c-TZVPall with a diffuse s). Each electronic state is the lowest found in ωB97X-D3(BJ), and the other methods start from it. Open shells are unrestricted, and so is a singlet where that was found to lower it. The main method is ωB97M-V, whose VV10 term is added after convergence, and B2GP-PLYP is a double hybrid. Each species has the spin that is lowest in ωB97M-V, unless all three other functionals put another lower. PBE0, and r²SCAN more so, tend to spread a hole or an extra electron too widely, which makes such ions too stable. An anion counts only if it holds its electron, in ωB97M-V and at its own structure, since the energy of one that doesn't depends on the basis.", "CCSD(T)": "On BHandHLYP's determinant of the same state, in x2c-QZVPPall with diffuse s to f functions (on H, x2c-TZVPPall with diffuse s and p). The empty orbitals are cut to the natural ones with fillings over about 10⁻⁴, and MP2 adds the rest. The valence is correlated, with the outer core of groups 1 to 12 and the filled d shell of groups 13 and 14. It isn't extrapolated to a complete basis.", "shared_terms": "Every method's value includes the same spin–orbit shift, from two-component X2C with Boettger's screening, in a split-valence basis, with 30% exact and 70% non-collinear Slater exchange, whose spin part is scaled where a transition metal's spin would otherwise change. In tests that scaling itself lowered a state by up to 0.14 eV (2% of an ionisation energy), and which states had it isn't recorded. The shift can also miss much of a degenerate level's lowering, which matters most in small radicals of heavy metals. Adiabatic values and thresholds are for 0 K, with the same unscaled zero-point energies. Vertical ones have none. An affinity is positive where the anion lies below the neutral.", "neutrals_whose_search_was_refined_in_PBE0-D3(BJ)_in_dft": ["IrHCl2", "IrCl2"]}, "checks_against_measurements": ["On 24 measured vertical ionisation energies of transition metals' compounds (d⁰ and d¹⁰ halides and oxides, metallocenes and two carbonyls), ωB97M-V is off by a mean of 0.22 eV (2.3%), which passes the limit of 5% that was set beforehand, as do its trends. It had no case like this one, so this counts as unchecked.", "On 23 measured adiabatic ionisation energies of transition metals' compounds (small oxides, carbonyls, Cp compounds and three monofluorides), ωB97M-V is off by a mean of 0.22 eV (2.9%), which passes the limit of 5% that was set beforehand, as do its trends. It had no case like this one, so this counts as unchecked.", "On 36 measured adiabatic electron affinities of transition metals' compounds (mostly oxides and carbonyls, with only two halides), ωB97M-V is off by a mean of 0.20 eV (9.8%), which passes the limit of 12% that was set beforehand, as do its trends. It had no case like this one, so this counts as unchecked.", "On 14 measured vertical detachment energies (two thirds of them of metal halides' closed-shell anions), ωB97M-V is off by a mean of 0.13 eV (2.7%), but that is too few to judge. It gave no value for 1 more. Its mean signed error is -2.0%, and its largest is 0.22 eV. Its differences between related molecules are 17% off, and 5 of the 5 that are clearly not zero have the right sign. The other methods' mean errors are PBE0-D3(BJ) 11.1% on 14, r²SCAN-D4 15.0% on 14, B2GP-PLYP-D3(BJ) 5.4% on 14, CCSD(T) 1.2% on 14.", "On 16 measured thresholds of dissociative ionisation (of halomethanes, three hydrides and three carbonyls), ωB97M-V is off by a mean of 0.25 eV (2.1%), which passes the limit of 3% that was set beforehand, as do its trends. It had no case like this one, so this counts as unchecked.", "Vertical affinities and the other thresholds have no check of their own."], "check_of_the_search": "120 of these molecules, of up to 25 atoms, were drawn at random and calculated again from other starts, with twice the search. Of 63 main-group ones, 59 kept their ionisation energies and adiabatic affinity within 0.05 eV (about 0.5% of an ionisation energy), and in 1 a value changed by over 0.2 eV or only one search found the ion. Of 57 with a transition metal, 54 kept their ionisation energies and adiabatic affinity within 0.05 eV (about 0.5% of an ionisation energy), and in none a value changed by over 0.2 eV or only one search found the ion.", "check_in_a_second_code": "Psi4 1.11 repeated ωB97M-V's single points for 56 small molecules drawn at random, from its own first guess and with no search for the electronic state. Of 99 adiabatic ionisation energies and affinities, 88 agree within 0.02 eV (about 0.2% of an ionisation energy, or 1% of an affinity), and 9 differ by over 0.1 eV. In 8 of those Psi4's total energies are the higher, as they would be if it stopped in a higher state. The median difference is 0.3 meV. ", "ionisation": {"vertical_ionisation_energy": {"eV": {"ωB97M-V": 9.8, "PBE0-D3(BJ)": 9.59, "r²SCAN-D4": 9.48, "B2GP-PLYP-D3(BJ)": 9.66, "CCSD(T)": 9.77}, "agreement": "They agree on its sign, and span 0.32 eV (3% of ωB97M-V's).", "of_which_eV": {"spin–orbit": 0.07}}, "adiabatic_ionisation_energy": {"eV": {"ωB97M-V": 9.76, "PBE0-D3(BJ)": 9.54, "r²SCAN-D4": 9.45, "B2GP-PLYP-D3(BJ)": 9.62, "CCSD(T)": 9.73}, "agreement": "They agree on its sign, and span 0.31 eV (3% of ωB97M-V's).", "of_which_eV": {"zero-point": 0.01, "spin–orbit": 0.06}}, "the_ion's_relaxation_from_the_neutral's_structure_in_ωB97M-V_eV": -0.04, "the_orbital_that_is_emptied_in_ωB97M-V": {"percent_on": {"Ir 5d": 76, "Ir 6s": 19}, "rms_radius_Å": 1.2, "without_that_electron_it_is_a": "quartet"}}, "attachment": {"vertical_electron_affinity": {"eV": {"ωB97M-V": 2.81, "PBE0-D3(BJ)": 2.69, "r²SCAN-D4": 2.56, "B2GP-PLYP-D3(BJ)": 2.8, "CCSD(T)": 2.81}, "agreement": "They agree on its sign, and span 0.25 eV (9% of ωB97M-V's).", "of_which_eV": {"spin–orbit": -0.11}}, "adiabatic_electron_affinity": {"eV": {"ωB97M-V": 3.0, "PBE0-D3(BJ)": 2.82, "r²SCAN-D4": 2.7, "B2GP-PLYP-D3(BJ)": 2.95, "CCSD(T)": 2.97}, "agreement": "They agree on its sign, and span 0.30 eV (10% of ωB97M-V's).", "of_which_eV": {"zero-point": 0.01, "spin–orbit": -0.09}}, "anion's_vertical_detachment_energy": {"eV": {"ωB97M-V": 3.12, "PBE0-D3(BJ)": 3.0, "r²SCAN-D4": 2.86, "B2GP-PLYP-D3(BJ)": 3.18, "CCSD(T)": 3.16}, "agreement": "They agree on its sign, and span 0.32 eV (10% of ωB97M-V's).", "of_which_eV": {"spin–orbit": -0.16}}, "the_ion's_relaxation_from_the_neutral's_structure_in_ωB97M-V_eV": -0.16, "the_extra_electron's_orbital_in_the_relaxed_anion_in_ωB97M-V": {"percent_on": {"Ir 5d": 76, "Cl 3p": 18, "Ir 6s": 6}, "rms_radius_Å": 1.5, "without_that_electron_it_is_a": "triplet"}}, "breaking": {"a_threshold_is": "The least energy that an electron has to bring, for two parts at rest in their lowest forms. An ion can appear later than that, since no barrier or rate of breaking is calculated, and attachment happens only at the molecule's resonances, which aren't calculated either. A negative threshold means that the step gives out energy. To break a bond into neutrals or an ion pair, an electron usually has to excite the molecule first, which can take several eV more than the energy given. Only the breaks that are listed were calculated, and another, such as one within a ligand or the loss of H2 or HX, may need less.", "breaks": [{"parts": [{"species": "IrCl2", "name": "iridium dichloride", "spins": {"IrCl2": "quartet", "IrCl2⁺": "quintet", "IrCl2⁻": "triplet"}, "in_ωB97M-V_eV": {"adiabatic ionisation energy": 10.08, "adiabatic electron affinity": 3.04}}, {"species": "H", "name": "hydrogen atom", "spins": {"H": "doublet", "H⁺": "singlet", "H⁻": "singlet"}, "in_ωB97M-V_eV": {"adiabatic ionisation energy": 13.45, "adiabatic electron affinity": 0.76}}], "thresholds": [{"bond dissociation energy at 0 K": "IrHCl2 → IrCl2 + H", "eV": {"ωB97M-V": 2.61, "PBE0-D3(BJ)": 2.7, "r²SCAN-D4": 2.84, "B2GP-PLYP-D3(BJ)": 2.68, "CCSD(T)": 2.74}, "agreement": "They agree on its sign, and span 0.23 eV (9% of ωB97M-V's).", "of_which_eV": {"zero-point": -0.19, "spin–orbit": -0.13}}, {"dissociative ionisation": "e⁻ + IrHCl2 → IrCl2⁺ + H + 2 e⁻", "eV": {"ωB97M-V": 12.69, "PBE0-D3(BJ)": 12.47, "r²SCAN-D4": 12.55, "B2GP-PLYP-D3(BJ)": 12.57, "CCSD(T)": 12.72}, "agreement": "They agree on its sign, and span 0.25 eV (2% of ωB97M-V's).", "of_which_eV": {"zero-point": -0.19, "spin–orbit": -0.15}, "dissociation_energy_of_IrHCl2⁺_into_these_in_ωB97M-V_eV": 2.93}, {"dissociative ionisation": "e⁻ + IrHCl2 → IrCl2 + H⁺ + 2 e⁻", "eV": {"ωB97M-V": 16.06, "PBE0-D3(BJ)": 16.33, "r²SCAN-D4": 16.44, "B2GP-PLYP-D3(BJ)": 16.26, "CCSD(T)": 16.34}, "agreement": "They agree on its sign, and span 0.38 eV (2% of ωB97M-V's).", "of_which_eV": {"zero-point": -0.19, "spin–orbit": -0.13}, "dissociation_energy_of_IrHCl2⁺_into_these_in_ωB97M-V_eV": 6.3}, {"dissociative attachment": "e⁻ + IrHCl2 → IrCl2⁻ + H", "eV": {"ωB97M-V": -0.43, "PBE0-D3(BJ)": -0.24, "r²SCAN-D4": -0.05, "B2GP-PLYP-D3(BJ)": -0.38, "CCSD(T)": -0.32}, "agreement": "They leave its sign open, as one is within 0.05 eV of zero, and span 0.38 eV (88% of ωB97M-V's).", "of_which_eV": {"zero-point": -0.2, "spin–orbit": -0.14}, "dissociation_energy_of_IrHCl2⁻_into_these_in_ωB97M-V_eV": 2.57}, {"dissociative attachment": "e⁻ + IrHCl2 → IrCl2 + H⁻", "eV": {"ωB97M-V": 1.85, "PBE0-D3(BJ)": 2.11, "r²SCAN-D4": 2.16, "B2GP-PLYP-D3(BJ)": 2.18, "CCSD(T)": 2.02}, "agreement": "They agree on its sign, and span 0.33 eV (18% of ωB97M-V's).", "of_which_eV": {"zero-point": -0.19, "spin–orbit": -0.13}, "dissociation_energy_of_IrHCl2⁻_into_these_in_ωB97M-V_eV": 4.85}, {"ion pair": "e⁻ + IrHCl2 → IrCl2⁺ + H⁻ + e⁻", "eV": {"ωB97M-V": 11.92, "PBE0-D3(BJ)": 11.88, "r²SCAN-D4": 11.87, "B2GP-PLYP-D3(BJ)": 12.06, "CCSD(T)": 12.0}, "agreement": "They agree on its sign, and span 0.19 eV (2% of ωB97M-V's).", "of_which_eV": {"zero-point": -0.19, "spin–orbit": -0.15}}]}, {"parts": [{"species": "IrHCl", "name": "chlorohydridoiridium", "spins": {"IrHCl": "doublet", "IrHCl⁺": "triplet", "IrHCl⁻": "triplet"}, "in_ωB97M-V_eV": {"adiabatic ionisation energy": 9.06, "adiabatic electron affinity": 2.72}}, {"species": "Cl", "name": "chlorine atom", "spins": {"Cl": "doublet", "Cl⁺": "triplet", "Cl⁻": "singlet"}, "in_ωB97M-V_eV": {"adiabatic ionisation energy": 12.99, "adiabatic electron affinity": 3.59}}], "thresholds": [{"bond dissociation energy at 0 K": "IrHCl2 → IrHCl + Cl", "eV": {"ωB97M-V": 3.7, "PBE0-D3(BJ)": 3.86, "r²SCAN-D4": 4.12, "B2GP-PLYP-D3(BJ)": 3.77, "CCSD(T)": 3.78}, "agreement": "They agree on its sign, and span 0.42 eV (11% of ωB97M-V's).", "of_which_eV": {"zero-point": -0.04, "spin–orbit": -0.15}}, {"dissociative ionisation": "e⁻ + IrHCl2 → IrHCl⁺ + Cl + 2 e⁻", "eV": {"ωB97M-V": 12.76, "PBE0-D3(BJ)": 12.83, "r²SCAN-D4": 13.04, "B2GP-PLYP-D3(BJ)": 12.81, "CCSD(T)": 12.81}, "agreement": "They agree on its sign, and span 0.28 eV (2% of ωB97M-V's).", "of_which_eV": {"zero-point": -0.03, "spin–orbit": -0.16}, "dissociation_energy_of_IrHCl2⁺_into_these_in_ωB97M-V_eV": 3.01}, {"dissociative ionisation": "e⁻ + IrHCl2 → IrHCl + Cl⁺ + 2 e⁻", "eV": {"ωB97M-V": 16.69, "PBE0-D3(BJ)": 16.84, "r²SCAN-D4": 17.15, "B2GP-PLYP-D3(BJ)": 16.65, "CCSD(T)": 16.68}, "agreement": "They agree on its sign, and span 0.50 eV (3% of ωB97M-V's).", "of_which_eV": {"zero-point": -0.04, "spin–orbit": -0.12}, "dissociation_energy_of_IrHCl2⁺_into_these_in_ωB97M-V_eV": 6.93}, {"dissociative attachment": "e⁻ + IrHCl2 → IrHCl⁻ + Cl", "eV": {"ωB97M-V": 0.98, "PBE0-D3(BJ)": 1.26, "r²SCAN-D4": 1.45, "B2GP-PLYP-D3(BJ)": 1.07, "CCSD(T)": 1.05}, "agreement": "They agree on its sign, and span 0.47 eV (48% of ωB97M-V's).", "of_which_eV": {"zero-point": -0.06, "spin–orbit": -0.29}, "dissociation_energy_of_IrHCl2⁻_into_these_in_ωB97M-V_eV": 3.98}, {"dissociative attachment": "e⁻ + IrHCl2 → IrHCl + Cl⁻", "eV": {"ωB97M-V": 0.12, "PBE0-D3(BJ)": 0.34, "r²SCAN-D4": 0.55, "B2GP-PLYP-D3(BJ)": 0.26, "CCSD(T)": 0.25}, "agreement": "They agree on its sign, and span 0.43 eV (358% of ωB97M-V's).", "of_which_eV": {"zero-point": -0.04, "spin–orbit": -0.11}, "dissociation_energy_of_IrHCl2⁻_into_these_in_ωB97M-V_eV": 3.12}, {"ion pair": "e⁻ + IrHCl2 → IrHCl⁺ + Cl⁻ + e⁻", "eV": {"ωB97M-V": 9.18, "PBE0-D3(BJ)": 9.31, "r²SCAN-D4": 9.47, "B2GP-PLYP-D3(BJ)": 9.3, "CCSD(T)": 9.29}, "agreement": "They agree on its sign, and span 0.29 eV (3% of ωB97M-V's).", "of_which_eV": {"zero-point": -0.03, "spin–orbit": -0.12}}]}], "notes": ["In ωB97M-V the lowest dissociative ionisation here is e⁻ + IrHCl2 → IrCl2⁺ + H + 2 e⁻, at 12.69 eV. It's the lowest in the other methods too.", "In ωB97M-V the lowest dissociative attachment here is e⁻ + IrHCl2 → IrCl2⁻ + H, at -0.43 eV. It's the lowest in the other methods too."]}, "structures": [{"species": "IrHCl2", "spin": "triplet", "⟨S²⟩_in_ωB97M-V": 2.01, "spins_relaxed": ["singlet", "triplet"], "electronic_energies_of_other_low_spins_over_this_one_eV": {"singlet": {"ωB97M-V": 0.23, "PBE0-D3(BJ)": 0.22, "r²SCAN-D4": 0.22, "B2GP-PLYP-D3(BJ)": 0.27, "note": "This is a mixture of spins (⟨S²⟩ is 0.87 in ωB97M-V), so the pure singlet's gap may differ much. It's probably about twice as large."}}, "in_ωB97X-D3(BJ)": {"parts": [{"part": "Ir", "count": 1, "Hirshfeld_charge_e": 0.21, "Hirshfeld_spin": 1.45}, {"part": "H", "count": 1, "distances_Å": {"Ir–H": 1.537}, "Hirshfeld_charge_e": 0.04, "Hirshfeld_spin": -0.01}, {"part": "Cl", "count": 2, "distances_Å": {"Ir–Cl": 2.183}, "Hirshfeld_charge_e": -0.12, "Hirshfeld_spin": 0.28}], "angles_degrees": {"Cl–Ir–Cl": [171], "Cl–Ir–H": [94, 95]}, "zero_point_energy_eV": 0.252, "harmonic_wavenumbers_cm⁻¹": "95 117 378 426 593 2454", "atoms_Å": "Ir 0.000 0.000 0.000; H -0.389 0.656 -1.335; Cl -1.933 0.331 0.960; Cl 2.027 -0.484 -0.652"}}, {"species": "IrHCl2⁺", "spin": "quartet", "⟨S²⟩_in_ωB97M-V": 3.77, "spins_relaxed": ["doublet", "quartet"], "electronic_energies_of_other_low_spins_over_this_one_eV": {"doublet": {"ωB97M-V": 0.17, "PBE0-D3(BJ)": 0.23, "r²SCAN-D4": 0.16, "B2GP-PLYP-D3(BJ)": 0.15, "note": "This is a mixture of spins (⟨S²⟩ is 0.92 in ωB97M-V), so the pure doublet's gap may differ much."}}, "starts_relaxed": {"by the learned potential": 42, "by DFT": 15}, "in_ωB97X-D3(BJ)": {"parts": [{"part": "Ir", "count": 1, "Hirshfeld_charge_e": 0.65, "Hirshfeld_spin": 2.05}, {"part": "H", "count": 1, "distances_Å": {"Ir–H": 1.543}, "Hirshfeld_charge_e": 0.1, "Hirshfeld_spin": -0.01}, {"part": "Cl", "count": 2, "distances_Å": {"Ir–Cl": 2.147}, "Hirshfeld_charge_e": 0.12, "Hirshfeld_spin": 0.48}], "angles_degrees": {"Cl–Ir–Cl": [173], "Cl–Ir–H": [93]}, "zero_point_energy_eV": 0.258, "harmonic_wavenumbers_cm⁻¹": "50 103 467 489 642 2418", "atoms_Å": "Ir 0.000 0.000 0.000; H -0.426 0.608 -1.353; Cl -1.914 0.355 0.906; Cl 1.984 -0.456 -0.683"}}, {"species": "IrHCl2⁻", "spin": "doublet", "⟨S²⟩_in_ωB97M-V": 0.75, "spins_relaxed": ["doublet", "quartet"], "starts_relaxed": {"by the learned potential": 24, "by DFT": 8}, "in_ωB97X-D3(BJ)": {"parts": [{"part": "Ir", "count": 1, "Hirshfeld_charge_e": -0.16, "Hirshfeld_spin": 0.86}, {"part": "H", "count": 1, "distances_Å": {"Ir–H": 1.529}, "Hirshfeld_charge_e": -0.05, "Hirshfeld_spin": -0.01}, {"part": "Cl", "count": 2, "distances_Å": {"Ir–Cl": 2.286}, "Hirshfeld_charge_e": -0.4, "Hirshfeld_spin": 0.07}], "angles_degrees": {"Cl–Ir–Cl": [173], "Cl–Ir–H": [94]}, "zero_point_energy_eV": 0.237, "harmonic_wavenumbers_cm⁻¹": "97 120 333 334 504 2440", "atoms_Å": "Ir 0.000 0.000 0.000; H -0.296 0.931 -1.176; Cl -2.044 0.335 0.968; Cl 2.105 -0.506 -0.736"}}], "run_times": ["ωB97X-D3(BJ) relaxations of a neutral species, with its vibrations, and its single points in four functionals and with spin–orbit coupling, and its ions at that structure, its Hartree–Fock orbitals and its dipole in small fields, in PySCF, 5 runs (1 to 4 atoms): 6 to 1,192 s each on 4 vCPUs (AMD EPYC, Intel Xeon).", "CCSD(T) in a quadruple-zeta basis, in PySCF, 15 runs (3 to 4 atoms): 187 to 863 s each on 8 vCPUs (AMD EPYC, Intel Xeon).", "search over the ions' shapes, conformers and spins, with the learned potential OrbMol-v2, 3 runs (3 to 4 atoms): 23 to 25 s each on 4 vCPUs (AMD EPYC).", "ωB97X-D3(BJ) relaxations of a cation, with its vibrations, and its single points in four functionals and with spin–orbit coupling, in PySCF, 5 runs (1 to 4 atoms): 4 to 755 s each on 4 vCPUs (AMD EPYC, Intel Xeon).", "ωB97X-D3(BJ) relaxations of an anion, with its vibrations, and its single points in four functionals and with spin–orbit coupling, in PySCF, 5 runs (1 to 4 atoms): 4 to 676 s each on 4 vCPUs (AMD EPYC).", "CCSD(T) in a quadruple-zeta basis, in PySCF, 6 runs (1 atoms): 4 to 10 s each on 4 vCPUs (AMD EPYC).", "search over shapes, conformers and spins, with the learned potential OrbMol-v2 (3 atoms): 12 s on 4 vCPUs (AMD EPYC)."]}